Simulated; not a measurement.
{"formula": "C13H16Br2Zr", "space_group": "P-1", "property": "relaxed structure and formation energy", "method": {"name": "r²SCAN+rVV10", "program": "dft", "known_error": "On molecular and organic crystals with hydrogen in our tests, none with a Hubbard U, it put 14 formation energies 0.1 eV per atom below their measured enthalpies, and made volumes 5% too small, on average. Its competing phases and elements may have used any of our builds. Put on one zero, their energies agreed within 0.13 meV per atom in nine of ten, but about one magnetic run in fifty ended in another state."}, "notes": ["The hull is built from a list of measured and predicted phases of these elements, in the same method. Most of those were relaxed by a learned potential and then loosely by DFT, which in a few left the potential's cell as it was.", "In our tests the cohesive energies of 22 transition metals missed by 0.4 eV per atom on average, and a compound carries its elements' errors in proportion.", "The formation energy leaves out zero-point energy, which matters with so much hydrogen.", "The cohesive energy is relative to free atoms, and not to free molecules.", "An organic compound can lie far above the hull and still keep, since its bonds change only over high barriers.", "The groups are judged by their atoms' distances, and leave out bonds to metals.", "A label such as C1 counts that element's sites, in the structure's order.", "Our list of phases has no other structure of this formula, so none was compared.", "In a crystal of molecules, the gap in r²SCAN+rVV10 was typically 35 to 45% narrower than by G₀W₀ in our tests."], "structure": {"cell": {"a": 6.787, "b": 9.368, "c": 11.501, "alpha": 91.32, "beta": 104.32, "gamma": 103.94}, "sites": [["Zr", "2i", 0.1466, 0.1974, 0.2472], ["C", "2i", 0.0766, 0.9521, 0.3353], ["C", "2i", 0.1334, 0.9267, 0.2277], ["C", "2i", 0.1478, 0.3831, 0.0862], ["C", "2i", 0.1723, 0.4834, 0.1809], ["C", "2i", 0.2542, 0.0445, 0.4176], ["C", "2i", 0.3028, 0.303, 0.0859], ["C", "2i", 0.3441, 0.0057, 0.2424], ["C", "2i", 0.3831, 0.6297, 0.379], ["C", "2i", 0.3892, 0.5512, 0.2629], ["C", "2i", 0.4193, 0.0794, 0.3605], ["C", "2i", 0.4747, 0.3265, 0.1892], ["C", "2i", 0.4809, 0.3382, 0.8038], ["C", "2i", 0.485, 0.421, 0.2863], ["H", "2i", 0, 0.3523, 0.0175], ["H", "2i", 0.0322, 0.8622, 0.1467], ["H", "2i", 0.0764, 0.0899, 0.6491], ["H", "2i", 0.0419, 0.5285, 0.188], ["H", "2i", 0.2617, 0.0845, 0.5076], ["H", "2i", 0.2828, 0.558, 0.426], ["H", "2i", 0.2896, 0.2268, 0.0106], ["H", "2i", 0.3201, 0.2968, 0.7471], ["H", "2i", 0.3234, 0.7275, 0.3599], ["H", "2i", 0.3965, 0.575, 0.6299], ["H", "2i", 0.4327, 0.0091, 0.176], ["H", "2i", 0.4157, 0.7421, 0.8028], ["H", "2i", 0.4243, 0.8515, 0.6004], ["H", "2i", 0.4507, 0.7556, 0.1752], ["H", "2i", 0.4579, 0.3352, 0.5614], ["H", "2i", 0.4743, 0.3912, 0.8877], ["Br", "2i", 0.0074, 0.6988, 0.5916], ["Br", "2i", 0.2142, 0.9124, 0.9145]], "relaxed_in": "r²SCAN+rVV10", "before_relaxation": {"source": "a measured one from the Crystallography Open Database", "space_group": "P-1", "cell": {"a": 6.82, "b": 9.466, "c": 11.702, "alpha": 91.08, "beta": 103.92, "gamma": 104.25}, "sites": [["Zr", "2i", 0.1463, 0.1948, 0.246], ["C", "2i", 0.078, 0.9536, 0.3338], ["C", "2i", 0.1319, 0.927, 0.2285], ["C", "2i", 0.149, 0.382, 0.0888], ["C", "2i", 0.1721, 0.4792, 0.1808], ["C", "2i", 0.2549, 0.0442, 0.4139], ["C", "2i", 0.303, 0.3017, 0.0886], ["C", "2i", 0.3412, 0.0048, 0.2399], ["C", "2i", 0.3807, 0.624, 0.375], ["C", "2i", 0.3869, 0.5473, 0.2605], ["C", "2i", 0.4166, 0.0781, 0.3558], ["C", "2i", 0.4735, 0.3255, 0.1892], ["C", "2i", 0.483, 0.3431, 0.8064], ["C", "2i", 0.4832, 0.419, 0.2828], ["H", "2i", 0.015, 0.337, 0.028], ["H", "2i", 0.041, 0.868, 0.156], ["H", "2i", 0.052, 0.077, 0.645], ["H", "2i", 0.08, 0.518, 0.201], ["H", "2i", 0.25, 0.078, 0.493], ["H", "2i", 0.278, 0.555, 0.426], ["H", "2i", 0.291, 0.242, 0.028], ["H", "2i", 0.33, 0.309, 0.749], ["H", "2i", 0.336, 0.684, 0.357], ["H", "2i", 0.405, 0.583, 0.635], ["H", "2i", 0.426, 0.008, 0.184], ["H", "2i", 0.44, 0.741, 0.803], ["H", "2i", 0.444, 0.854, 0.618], ["H", "2i", 0.45, 0.723, 0.164], ["H", "2i", 0.47, 0.348, 0.569], ["H", "2i", 0.472, 0.394, 0.885], ["Br", "2i", 0.0059, 0.7035, 0.5953], ["Br", "2i", 0.2123, 0.9139, 0.9104]]}}, "values": {"formation_energy_eV_per_atom": -0.196, "energy_above_hull_meV_per_atom": 127, "cohesive_energy_eV_per_atom": 4.78, "band_gap_eV": 2.14, "gap_is_direct": false, "least_direct_gap_eV": 2.21, "density_g_per_cm3": 2.05, "volume_Å3_per_atom": 10.7, "magnetic_order": "none", "covalent_groups_of_non_metals_per_formula_unit": {"C5H5": 1, "C8H11": 1}, "dimensions_of_bonding": 0, "is_polar": false, "nearest_neighbours_Å": {"C–H": 1.08, "C–C": 1.37, "Zr–C": 2.47, "Zr–Br": 2.61}, "neighbours": {"Zr": "10 C at 2.47 to 2.78 Å and 2 Br at 2.61 and 2.64 Å [1 more C at 3.31 Å]", "C1, C2, C3, C4, C5, C7, C10, C11 and C13": "1 H at 1.08 to 1.09 Å, 2 C at 1.37 to 1.51 Å (C–C–C 108 to 121°) and 1 Zr at 2.49 to 2.78 Å", "C6": "1 H at 1.08 Å, 2 C at 1.41 and 1.43 Å (C–C–C 117°) and 1 Zr at 2.47 Å", "C8 and C12": "3 H at 1.09 to 1.10 Å and 1 C at 1.52 to 1.54 Å", "C9": "4 C (2 at 1.51, 1 at 1.52 and 1 at 1.54 Å)", "H1, H2, H3, H4, H5, H6, H7, H8, H9, H10, H11, H12, H13, H14, H15 and H16": "1 C at 1.08 to 1.10 Å", "Br1 and Br2": "1 Zr at 2.61 to 2.64 Å"}, "lowest_mixture_of_other_formulas": [{"formula": "CH4", "space_group": "I-43m", "share_of_atoms": 0.625, "formation_energy_eV_per_atom": -0.258, "structure_is_from": "the Materials Project"}, {"formula": "C", "share_of_atoms": 0.273}, {"formula": "Zr6CBr14", "space_group": "Cmce", "share_of_atoms": 0.082, "formation_energy_eV_per_atom": -1.628, "structure_is_by_analogy": true}, {"formula": "Zr2CBr2", "space_group": "R-3m", "share_of_atoms": 0.019, "formation_energy_eV_per_atom": -1.463, "structure_is_from": "Alexandria"}], "energy_above_that_mixture_meV_per_atom": 127}, "measured": ["The calculation began from the structure of COD 4113102 (Journal of the American Chemical Society, 2004, doi:10.1021/ja040123+)."], "notes_on_the_results": {"notes": ["DFT reaches this structure both by itself and after a learned potential has taken the relaxation's first steps. No distortion of lower symmetry was looked for, except any that an order of spins or orbitals brings, so the crystal may be unstable against one.", "The strongest bonds, judged by their lengths, form separate ZrC₁₃H₁₆Br₂ groups, and the shortest contact between those is H–H at 2.27 Å. Between atoms other than H it is C–C at 3.37 Å.", "The formation energy is relative to ω-Zr (lower in r²SCAN+rVV10 than its usual form), graphite, H₂ molecules and solid Br₂.", "No moments survive from a start with parallel spins.", "The band gap is indirect, from the zone-boundary point k = (0, 0, 0.5) to the zone-boundary point k = (0.5, 0, 0). The least direct gap lies at a point near k = (0.09, 0.11, −0.55). Here k is in the reciprocal axes of the conventional cell."]}, "run_times": {"relaxation_and_ground_state": ["The learned potential PET-MAD, first guess at the structure, which DFT may not use (64 atoms): 40 s on 4 vCPUs (Intel Xeon).", "r²SCAN+rVV10 single point, 2 runs (64 atoms, spin-polarised): 11 s (16 k-points) and 38 s (18 k-points) on 16 vCPUs.", "r²SCAN+rVV10 relaxation, 5 runs (64 atoms): from 12 s (12 k-points, 6 steps) to 53 s (72 k-points, 2 steps) on 16 vCPUs, summing to 2.1 min.", "r²SCAN+rVV10 single point with band energies, 3 runs (64 atoms, 18 k-points): from 18 s (bands at 30 k-points) to 48 s (bands at 96 k-points) on 16 vCPUs, summing to 97 s.", "Together these used 75 vCPU-minutes."]}}